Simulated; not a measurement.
{"step": "Rh(CH2CHCHCH2)* + O* → Rh(CH2CHCCH2)* + OH*", "face": "Rh(111)", "about": "Part of a network of reactions for the thermal atomic layer deposition of Rh on itself. The slab was cut from the crystal at rev-vdW-DF2's lattice (a = 3.811 Å), and is 6.6 Å thick, with its lowest 50% of atoms held. In rev-vdW-DF2's tests of this slab with Cl, CO and an adatom, a finer k-mesh than the energies' moved an energy of adsorption by up to 0.01 eV (0.6%), a wider cell (where the site was the same) by 0.04 eV (2.1%), and more held layers by 0.06 eV (3.0%), where the percentages are of those energies' mean size. The clean slab has no moment in rev-vdW-DF2, but r²SCAN+rVV10 has a magnetic state that is 3 meV an atom lower, which isn't used.", "method": "Plane-wave PAW DFT in our DFT code. rev-vdW-DF2 made the structures and vibrations, from starts that learned potentials proposed, and r²SCAN+rVV10, optB88-vdW and RPBE are single points on those structures. optB88-vdW is close kin to rev-vdW-DF2, so their agreement shows little, and RPBE has no dispersion, so it binds large fragments too weakly. A star marks what is adsorbed. Each fragment is alone in its cell on a clean face, where a film that grows is crowded and rough. Energies are electronic, with no zero-point energy unless they say so. The slab is Rh64, with its lowest 32 atoms held, in a cell of 1.01 nm² by 25 Å, with a dipole correction. Its k-mesh is 2×2 shifted for structures and 3×3 shifted for energies, which are extrapolated from a Gaussian smearing of 0.2 eV. Each energy had a search for lower electronic states. rev-vdW-DF2's also tested for a magnet, and the other methods have spin only where it found one. Wavenumbers are with the slab held still, so by the reduced mass the stretch of a bond to one of its atoms is too low, by up to about half where that atom is much the lighter. Reactants and products are each at their lowest found, and apart, from runs that aren't among those timed here. Atoms count as bonded within 1.22 times the sum of their covalent radii plus 0.1 Å, and hollows of different stacking aren't told apart.", "search": "The learned potential PET-MAD began 18 scans and 40 guesses with the bonds half made, and refined the lowest, which it also tried at 24 other places. Another learned potential climbed from 32 copies of the lowest tops. DFT tried 4 of the lowest paths, and a lower one may exist. Moves between sites and conformers are taken to be faster than the step. One calculator jumped between all these structures, which is the likely cause of any warning on its trajectory's energy.", "known_errors": ["Against 15 barriers of small molecules on Ru, Rh, Ir and NiAl, derived from measurements (three are those of functionals that match molecular beams, one of them RPBE), the mean absolute error was 0.41 eV (46% of the mean size) in rev-vdW-DF2, 0.50 (55%) in r²SCAN+rVV10, 0.35 (39%) in optB88-vdW and 0.16 (18%) in RPBE. On average rev-vdW-DF2 put the 7 from the gas 0.56 eV (77%) too low, the 5 splittings on the surface 0.29 eV (31%) too low and the 3 recombinations 0.28 eV (22%) too high. In rev-vdW-DF2, 29 differences between them of over 0.2 eV (0.87 on average) were 58% off, and 86% had the right sign. So rev-vdW-DF2 missed our pass mark (0.2 eV and 25%, with differences under 50% off and 85% right in sign). RPBE met it. Trends between faces are barely tested. No measured case had a halogen, a precursor or a large ligand, or was on Mo or a silicide.", "In all 26 whole reactions that were checked against tabulated enthalpies (of metal halides, carbonyls and RuO₄), all four methods put the way from the gaseous precursor to the film too far uphill, by a mean 1.6 to 1.9 eV a molecule (47% to 57% of the mean size). Their spread doesn't show this error, and how it's shared among the steps is unknown.", "A random 162 steps were searched again on PET-MAD alone, about three times as hard and from another seed. In rev-vdW-DF2 its top was over 0.1 eV lower (about 14% of a typical barrier) in 24, and that much higher in 11. Only 10 of the lower ones were converged saddles that lead to the products, and those were at most 0.5 eV lower.", "As a test of the program alone, VASP made r²SCAN+rVV10 single points on the same structures for 1099 steps of smaller fragments without spin. Its barriers differed from our DFT code's by a mean 0.004 eV (0.6% of their mean size), and by at most 0.03."], "outcome": "The top is a saddle that was converged on DFT's forces, with a negative curvature along its mode. DFT relaxations from its two sides gave the structures before and after it. Those could stop at 0.05 eV/Å, so either may be a shelf and no true minimum.", "top_above_the_reactants_eV": {"rev-vdW-DF2": 1.35, "r²SCAN+rVV10": 1.44, "optB88-vdW": 1.45, "RPBE": 1.57, "range": "0.22 eV, 15% of their mean size (0.10 eV without RPBE)"}, "reaction_energy_eV": {"rev-vdW-DF2": 0.15, "r²SCAN+rVV10": 0.09, "optB88-vdW": 0.24, "RPBE": 0.53, "range": "0.44 eV, 174% of their mean size (0.15 eV without RPBE)", "signs": "agree"}, "rates": {"about": "By transition-state theory, at kT/h over the highest in free energy of the top and the two sides, with no tunnelling, diffusion or count of equivalent paths. Where two fragments meet, a constant is per site, and is to be multiplied by both coverages. The adsorbate's atoms vibrate harmonically on a rigid slab, with imaginary modes and those under 50 cm⁻¹ raised to that, which understates the entropy of what is loosely bound.", "°C": [200, 300, 400], "forward": {"rev-vdW-DF2_zero_point_change_to_the_top_eV": -0.23, "rev-vdW-DF2_prefactor_over_the_top_at_300_°C_per_s": "3.9e+12", "log10_rate_constant_per_s": {"rev-vdW-DF2": [0.5, 2.7, 4.2], "r²SCAN+rVV10": [-0.4, 1.9, 3.6], "optB88-vdW": [-0.5, 1.8, 3.5], "RPBE": [-1.8, 0.8, 2.6], "range": [2.3, 1.9, 1.6], "range_without_RPBE": [1.0, 0.9, 0.7]}}, "backward": {"rev-vdW-DF2_zero_point_change_to_the_top_eV": -0.14, "rev-vdW-DF2_prefactor_over_the_top_at_300_°C_per_s": "7.2e+12", "log10_rate_constant_per_s": {"rev-vdW-DF2": [1.6, 3.5, 4.9], "r²SCAN+rVV10": [0.0, 2.2, 3.8], "optB88-vdW": [1.4, 3.4, 4.8], "RPBE": [3.3, 5.0, 6.2], "range": [3.3, 2.8, 2.4], "range_without_RPBE": [1.6, 1.3, 1.1]}}}, "in_rev-vdW-DF2": {"apart": {"Rh(CH2CHCHCH2)*": "Rh to 3 Rh; C to 1 Rh (×2)", "O*": "O to 3 Rh", "Rh(CH2CHCCH2)*": "Rh to 3 Rh; C to 1 Rh (×3); C to 2 Rh", "OH*": "O to 3 Rh"}, "along_the_path": {"before": {"eV_against_the_top_on_the_structures_mesh": -1.31, "parting_C5–H6_Å": 1.1, "forming_H6–O12_Å": 2.59, "bonded": "Rh to 3 Rh; C to 3 Rh; C to 1 Rh; O to 3 Rh"}, "top": {"eV_against_the_top_on_the_structures_mesh": 0.0, "parting_C5–H6_Å": 1.42, "forming_H6–O12_Å": 1.24, "bonded": "Rh to 3 Rh; C to 2 Rh; H to 1 Rh; C to 1 Rh; O to 2 Rh"}, "after": {"eV_against_the_top_on_the_structures_mesh": -0.83, "parting_C5–H6_Å": 2.73, "forming_H6–O12_Å": 0.98, "bonded": "Rh to 3 Rh; C to 2 Rh (×2); H to 1 Rh; O to 2 Rh"}}, "at_the_top": {"bonds_to_the_slab_Å": {"Rh1–Rh(s)": [2.44, 2.55, 2.59], "C2–Rh(s)": [2.29, 2.34], "H3–Rh(s)": [1.91], "C5–Rh(s)": [2.07], "O12–Rh(s)": [2.02, 2.05]}, "own_bonds_Å": {"C2–H3": 1.16, "C2–C5": 1.44, "Rh1–C7": 2.19, "C5–C7": 1.46, "Rh1–C9": 2.09, "C7–C9": 1.42, "H6–O12": 1.24}, "bader_charge_e": -0.68, "bader_charges_e": {"Rh1": 0.16, "C2": -0.2, "C5": -0.22, "C7": -0.07, "C9": -0.11, "O12": -0.84}, "work_function_eV": {"clean": 5.43, "with_it": 4.73}, "d_band_centre_of_the_bonded_atoms_when_clean_eV": -1.77, "largest_move_of_a_slab_atom_Å": 0.11, "wavenumbers_cm-1": "1541i 78 94 98 129 170 189 271 292 320 338 410 431 465 493 526 587 696 838 873 899 963 1015 1076 1132 1165 1196 1275 1342 1388 1437 2371 2917 2968 3001 3085", "structure_Å": "Rh1 0.00 0.00 1.96; C2 4.15 0.50 1.87; H3 5.00 1.27 1.93; H4 4.46 -0.34 2.51; C5 2.84 1.09 2.03; H6 2.74 2.50 1.93; C7 1.88 0.51 2.95; H8 2.22 -0.39 3.50; C9 0.76 1.22 3.48; H10 0.34 0.90 4.44; H11 0.62 2.28 3.23; O12 2.66 3.70 1.62; Rh(s) 1.30 -0.99 0.00; Rh(s) -0.11 1.47 0.01; Rh(s) -1.46 -0.95 0.04; Rh(s) 3.99 -0.93 0.08; Rh(s) 5.33 1.39 0.05; Rh(s) 2.56 1.35 0.00; Rh(s) 1.28 3.77 0.10; Rh(s) 3.95 3.78 0.07"}}, "run_times": ["a search for a fragment's poses with the learned potential PET-MAD (75 atoms): 556 s on 16 vCPUs (AMD EPYC).", "a search for a step's saddles with the learned potential PET-MAD (76 atoms): 891 s on 16 vCPUs (AMD EPYC).", "rev-vdW-DF2 search for a saddle and its ends in our DFT code, with the learned potential PET-MAD choosing the steps, 2 runs (76 atoms): 487 to 1,087 s each on 16 vCPUs (AMD EPYC, Intel Xeon).", "rev-vdW-DF2 relaxation of a slab in our DFT code (64 atoms): 27 s on 16 vCPUs (AMD EPYC).", "rev-vdW-DF2 single point on a slab in our DFT code, with a search for lower electronic states, 3 runs (64 to 76 atoms): 18 to 315 s each on 16 vCPUs (AMD EPYC).", "r²SCAN+rVV10 single point on a slab in our DFT code, with a search for lower electronic states, 2 runs (64 to 76 atoms): 101 to 136 s each on 16 vCPUs (AMD EPYC).", "optB88-vdW single point on a slab in our DFT code, with a search for lower electronic states, 2 runs (64 to 76 atoms): 40 to 62 s each on 16 vCPUs (AMD EPYC, Intel Xeon).", "RPBE single point on a slab in our DFT code, with a search for lower electronic states, 2 runs (64 to 76 atoms): 29 to 45 s each on 16 vCPUs (AMD EPYC).", "searches for saddles and their ends with a learned potential, and not DFT (76 atoms): 15 s on one shared H100.", "rev-vdW-DF2 force constants of an adsorbate by finite differences in our DFT code, 2 runs (76 atoms): 493 to 761 s each on 16 vCPUs (AMD EPYC, Intel Xeon)."]}